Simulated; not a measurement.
{"formula": "MgNiPt2O6", "space_group": "Cmmm", "property": "orbital make-up of the electronic states", "method": {"name": "r²SCAN+U (U = 2.4 eV on Ni), with Löwdin's projections of the states", "program": "our DFT code", "known_error": "In our tests on eleven compounds of Cr to Ni, VASP's U, which acts on other orbitals than our DFT code's, gave the d states 1 to 9 points more of the valence edge, in one made the lowest empty state another band's, and moved the d states' centre up by up to 0.4 eV and the anion's p down by up to 0.6 in the five where those were compared, while another choice of orbitals often changes a share by 10 to 60% of itself."}, "notes": ["Our DFT code projects the states on free atoms' orbitals, made orthogonal by Löwdin's method, and our own script averages over energy, so counts and shares are approximate.", "A shell's centre is the mean energy of the middle 80% of its filled states, over all its element's atoms, and its marks are the means around their 10% and 90% points. Its count includes its share of the bonds, so a formally empty shell has one too.", "What a shell has below the lowest energy that is counted, as in the 2s bands of N, O and F, is left out, so its count can be short.", "Energies are from the valence-band top, and states are counted down to −12 eV. A shell may have gaps between its marks, so its centre is a mean and needn't be a level. Weight in a distant band can pull a mark far out, and the centre too.", "The U lowers the filled states of the shell that it acts on and raises the empty ones, so these figures depend on its size.", "The shares of the highest filled and the lowest empty state are means over any states that are degenerate with them. Those within 0.3 eV can differ, since a flatter band nearby can outweigh that state.", "The rest of the states lies in shells that aren't named, such as most elements' outer s, or in no orbital, as between the atoms. Most metals' empty p shells aren't projected on, so their neighbours' counts and shares take in part of that weight.", "These states are calculated without spin–orbit coupling, which would split Pt 5d.", "The remaining notes are on the crystal's structure and ground state.", "In a compound of low-spin Fe, Co or Ni without moments, the gap in r²SCAN+U can be too wide as well as too narrow."], "structure": {"cell": {"a": 6.905, "b": 9.739, "c": 3.148}, "sites": [["Mg", "2a", 0, 0, 0], ["Ni", "2b", 0.5, 0, 0], ["Pt", "4f", 0.25, 0.25, 0.5], ["O", "4j", 0, 0.1436, 0.5], ["O", "8p", 0.1988, 0.3744, 0]], "relaxed_in": "r²SCAN+U (U = 2.4 eV on Ni)", "starting_structure": "a calculated one, made by putting other elements into a structure from the Materials Project or the Crystallography Open Database and relaxing it with the learned potential PET-OMat"}, "values": {"filled_shells": {"Ni 3d": {"electrons_per_atom": 8.4, "centre_eV": -1.8, "lower_mark_eV": -5.0, "upper_mark_eV": -0.6}, "Pt 5d": {"electrons_per_atom": 7.6, "centre_eV": -3.8, "lower_mark_eV": -7.2, "upper_mark_eV": -0.8}, "O 2p": {"electrons_per_atom": 5.0, "centre_eV": -4.18, "lower_mark_eV": -7.2, "upper_mark_eV": -1.0}}, "shares_within_0.3_eV_of_the_valence_band_top_percent": {"Ni 3d": 47, "O 2p": 28, "Pt 5d": 20, "the rest": 5}, "shares_within_0.3_eV_of_the_conduction_band_bottom_percent": {"Pt 5d": 41, "O 2p": 28, "Ni 3d": 18, "the rest": 13}, "shares_of_the_highest_filled_state_percent": {"Ni 3d": 66, "O 2p": 17, "Pt 5d": 11, "the rest": 6}, "shares_of_the_lowest_empty_state_percent": {"Pt 5d": 50, "O 2p": 25, "Ni 3d": 4, "the rest": 21}}, "ground_state": {"method": "r²SCAN+U", "program": "our DFT code", "energy_above_hull_meV_per_atom": 16, "magnetic_order": "none"}, "run_times": {"this_property": ["Our DFT code, r²SCAN+U single point with density of states (10 atoms, 200 k-points, 1,800-point k-mesh for the density of states): 17 s on 16 vCPUs (AMD EPYC)."]}}